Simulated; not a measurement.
{"step": "CH3C* → CH2C* + H*", "face": "γ-TiAl(110)", "about": "Part of a network of reactions for the thermal atomic layer deposition of TiAl on itself. The slab was cut from the crystal at rev-vdW-DF2's lattice (a = 2.808, c = 4.064 Å), and is 8.4 Å thick, with its lowest 57% of atoms held and Al outermost. Its indices are those of the usual four-atom cell, whose a is √2 times that one. In rev-vdW-DF2 it had the lowest surface energy, by only 1 to 3%, of 8 endings of 5 low-index faces that aren't polar, each in its smallest cell, at chemical potentials midway between those of the film's equilibria with its two neighbouring solids. In rev-vdW-DF2's tests of this slab with Cl, CO and an adatom, a finer k-mesh than the energies' moved an energy of adsorption by up to 0.02 eV (1.3%), a wider cell (where the site was the same) by 0.02 eV (1.4%), and more held layers by 0.09 eV (6.0%), where the percentages are of those energies' mean size. The film is taken to be this form of the crystal, though it may grow in another, or be amorphous. The clean slab has no moment in rev-vdW-DF2, but r²SCAN+rVV10 has a magnetic state that is 5 meV an atom lower, which isn't used.", "method": "Plane-wave PAW DFT in our DFT code. rev-vdW-DF2 made the structures and vibrations, from starts that learned potentials proposed, and r²SCAN+rVV10, optB88-vdW and RPBE are single points on those structures. optB88-vdW is close kin to rev-vdW-DF2, so their agreement shows little, and RPBE has no dispersion, so it binds large fragments too weakly. A star marks what is adsorbed. Each fragment is alone in its cell on a clean face, where a film that grows is crowded and rough. Energies are electronic, with no zero-point energy unless they say so. The slab is Al48Ti36, with its lowest 48 atoms held, in a cell of 1.37 nm² by 25 Å, with a dipole correction. Its k-mesh is 2×2 shifted for structures and 3×3 for energies, which are extrapolated from a Gaussian smearing of 0.2 eV. Each energy had a search for lower electronic states. rev-vdW-DF2's also tested for a magnet, and the other methods have spin only where it found one. Wavenumbers are with the slab held still, so by the reduced mass the stretch of a bond to one of its atoms is too low, by up to about half where that atom is much the lighter. Reactants and products are each at their lowest found, and apart, from runs that aren't among those timed here. Atoms count as bonded within 1.22 times the sum of their covalent radii plus 0.1 Å, and hollows of different stacking aren't told apart.", "search": "The learned potential PET-MAD began 18 scans and 40 guesses with the bonds half made, and refined the lowest, which it also tried at 24 other places. Another learned potential climbed from 32 copies of the lowest tops. DFT tried 2 of the lowest paths, and a lower one may exist. Moves between sites and conformers are taken to be faster than the step. One calculator jumped between all these structures, which is the likely cause of any warning on its trajectory's energy.", "known_errors": ["Against 15 barriers of small molecules on Ru, Rh, Ir and NiAl, derived from measurements (three are those of functionals that match molecular beams, one of them RPBE), the mean absolute error was 0.41 eV (46% of the mean size) in rev-vdW-DF2, 0.50 (55%) in r²SCAN+rVV10, 0.35 (39%) in optB88-vdW and 0.16 (18%) in RPBE. On average rev-vdW-DF2 put the 7 from the gas 0.56 eV (77%) too low, the 5 splittings on the surface 0.29 eV (31%) too low and the 3 recombinations 0.28 eV (22%) too high. In rev-vdW-DF2, 29 differences between them of over 0.2 eV (0.87 on average) were 58% off, and 86% had the right sign. So rev-vdW-DF2 missed our pass mark (0.2 eV and 25%, with differences under 50% off and 85% right in sign). RPBE met it. Trends between faces are barely tested. No measured case had a halogen, a precursor or a large ligand, or was on Mo or a silicide.", "A random 162 steps were searched again on PET-MAD alone, about three times as hard and from another seed. In rev-vdW-DF2 its top was over 0.1 eV lower (about 14% of a typical barrier) in 24, and that much higher in 11. Only 10 of the lower ones were converged saddles that lead to the products, and those were at most 0.5 eV lower.", "As a test of the program alone, VASP made r²SCAN+rVV10 single points on the same structures for 1099 steps of smaller fragments without spin. Its barriers differed from our DFT code's by a mean 0.004 eV (0.6% of their mean size), and by at most 0.03."], "outcome": "The top is a saddle that was converged on DFT's forces, with a negative curvature along its mode. DFT relaxations from its two sides gave the structures before and after it. Those could stop at 0.05 eV/Å, so either may be a shelf and no true minimum.", "top_above_the_reactants_eV": {"rev-vdW-DF2": 0.86, "r²SCAN+rVV10": 0.91, "optB88-vdW": 0.93, "RPBE": 1.01, "range": "0.15 eV, 16% of their mean size (0.07 eV without RPBE)"}, "reaction_energy_eV": {"rev-vdW-DF2": 0.0, "r²SCAN+rVV10": 0.02, "optB88-vdW": 0.0, "RPBE": 0.12, "range": "0.12 eV, of values near zero (0.02 eV without RPBE)", "signs": "too near zero to tell"}, "rates": {"about": "By transition-state theory, at kT/h over the highest in free energy of the top and the two sides, with no tunnelling, diffusion or count of equivalent paths. Where two fragments meet, a constant is per site, and is to be multiplied by both coverages. The adsorbate's atoms vibrate harmonically on a rigid slab, with imaginary modes and those under 50 cm⁻¹ raised to that, which understates the entropy of what is loosely bound.", "°C": [200, 300, 400], "forward": {"rev-vdW-DF2_zero_point_change_to_the_top_eV": -0.15, "rev-vdW-DF2_prefactor_over_the_top_at_300_°C_per_s": "7.9e+11", "log10_rate_constant_per_s": {"rev-vdW-DF2": [4.3, 5.7, 6.6], "r²SCAN+rVV10": [3.7, 5.2, 6.2], "optB88-vdW": [3.5, 5.0, 6.1], "RPBE": [2.7, 4.3, 5.5], "range": [1.6, 1.4, 1.1], "range_without_RPBE": [0.8, 0.7, 0.5]}}, "backward": {"rev-vdW-DF2_zero_point_change_to_the_top_eV": -0.02, "rev-vdW-DF2_prefactor_over_the_top_at_300_°C_per_s": "4.0e+12", "log10_rate_constant_per_s": {"rev-vdW-DF2": [3.7, 5.3, 6.4], "r²SCAN+rVV10": [3.3, 5.0, 6.1], "optB88-vdW": [2.9, 4.6, 5.8], "RPBE": [3.4, 5.0, 6.1], "range": [0.8, 0.7, 0.6], "range_without_RPBE": [0.8, 0.7, 0.6]}}}, "in_rev-vdW-DF2": {"apart": {"CH3C*": "C to 2 Al and 2 Ti", "CH2C*": "C to 2 Al and 2 Ti; C to 1 Al", "H*": "H to 1 Al and 2 Ti"}, "along_the_path": {"before": {"eV_against_the_top_on_the_structures_mesh": -0.87, "parting_C2–H4_Å": 1.1, "bonded": "C to 2 Al and 2 Ti"}, "top": {"eV_against_the_top_on_the_structures_mesh": 0.0, "parting_C2–H4_Å": 1.51, "bonded": "C to 2 Al and 2 Ti; C to 1 Ti; H to 1 Ti"}, "after": {"eV_against_the_top_on_the_structures_mesh": -0.57, "parting_C2–H4_Å": 2.51, "bonded": "C to 2 Al and 2 Ti; C to 1 Ti; H to 2 Ti"}}, "at_the_top": {"bonds_to_the_slab_Å": {"C1–Ti(s)": [2.05, 2.17], "C1–Al(s)": [2.17, 2.17], "C2–Ti(s)": [2.49], "H4–Ti(s)": [1.91]}, "own_bonds_Å": {"C1–C2": 1.45, "C2–H3": 1.11, "C2–H5": 1.11}, "bader_charge_e": -2.05, "bader_charges_e": {"C1": -1.59, "C2": -0.17, "H3": -0.01, "H4": -0.28, "H5": -0.01}, "work_function_eV": {"clean": 4.29, "with_it": 4.08}, "d_band_centre_of_the_bonded_atoms_when_clean_eV": 1.13, "largest_move_of_a_slab_atom_Å": 0.19, "wavenumbers_cm-1": "1028i 184 244 352 371 452 525 850 1029 1040 1161 1423 1441 2845 2882", "structure_Å": "C1 0.00 0.00 0.39; C2 0.00 -1.12 1.30; H3 0.89 -1.33 1.91; H4 -0.01 -2.41 0.52; H5 -0.90 -1.33 1.91; Ti(s) 0.00 -1.51 -1.16; Ti(s) -0.01 1.31 -1.18; Al(s) -2.15 0.05 0.04; Al(s) 2.14 0.05 0.04"}}, "run_times": ["a search for a fragment's poses with the learned potential PET-MAD (89 atoms): 151 s on 16 vCPUs (AMD EPYC).", "a search for a step's saddles with the learned potential PET-MAD (89 atoms): 1,389 s on 16 vCPUs (Intel Xeon).", "rev-vdW-DF2 search for a saddle and its ends in our DFT code, with the learned potential PET-MAD choosing the steps (89 atoms): 861 s on 16 vCPUs (Intel Xeon).", "rev-vdW-DF2 relaxation of a slab in our DFT code (84 atoms): 24 s on 16 vCPUs (AMD EPYC).", "rev-vdW-DF2 single point on a slab in our DFT code, with a search for lower electronic states, 3 runs (84 to 89 atoms): 22 to 1,084 s each on 16 vCPUs (AMD EPYC, Intel Xeon).", "r²SCAN+rVV10 single point on a slab in our DFT code, with a search for lower electronic states, 2 runs (84 to 89 atoms): 85 to 147 s each on 16 vCPUs (AMD EPYC).", "optB88-vdW single point on a slab in our DFT code, with a search for lower electronic states, 2 runs (84 to 89 atoms): 35 to 52 s each on 16 vCPUs (AMD EPYC).", "RPBE single point on a slab in our DFT code, with a search for lower electronic states, 2 runs (84 to 89 atoms): 26 to 46 s each on 16 vCPUs (AMD EPYC).", "searches for saddles and their ends with a learned potential, and not DFT (89 atoms): 7 s on one shared H100.", "rev-vdW-DF2 force constants of an adsorbate by finite differences in our DFT code (89 atoms): 797 s on 16 vCPUs (AMD EPYC)."]}